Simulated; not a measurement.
{"property": "migration barrier of a dopant or an impurity", "host": "Ga2O3", "host_structure": "β-phase", "guest": "Be", "defect": "interstitial Be", "charge": 2, "unpaired_electrons": 0, "choice_of_charge": "Only this charge was tried. It needn't be the stable one at a given Fermi level.", "definition": "The highest point of the lowest path that was found on which the guest can travel without end in at least one direction, counted from the defect's lowest form (a form is a relaxed local minimum), at a fixed charge and spin. As for diffusion in equilibrium, the path needn't pass through that form, though a guest that starts there has to get out of it first. The guest may take a host atom's site while that atom stays beside it (within 3.3 Å for the lowest form, unless the path has a lower one, and about 4.5 Å on the way, or 0.3 Å more in the larger cell). It leaves out the energy to form the defect, and any trapping at others.", "method": "Plane-wave PAW DFT in our DFT code, on the host's r²SCAN lattice, with the supercell fixed and all atoms free. Forms were relaxed from many starts and joined by climbing-image elastic bands, in r²SCAN at 420 eV, in 90 sites with one mean-value k-point. The search then went on from its low forms and hops in 240 sites with one mean-value k-point. In all it took 156 relaxations and 118 bands in r²SCAN. r²SCAN's barrier is from single points on the deciding structures, at 520 eV with 2×2×2 k-points. HSE06's adds to each of those the change from r²SCAN to HSE06 in the 90-site cell, where both relaxed the forms and the bands. HSE06 had no search of its own. The barrier has no spin polarisation. Single points at 420 eV, with the searches' k-points, then tested the lowest form and the highest saddle against r²SCAN's triplet and, if that lay under 2.5 eV above, against a start with opposite spins. Warnings about magnetism can come from those. A charged cell has a uniform background, and no correction, which would nearly cancel in a barrier. There is no zero-point, thermal, spin–orbit or added dispersion term.", "known_errors": "Against measured barriers of interstitials, r²SCAN missed 13 in covalent semiconductors, mostly silicon, by 0.11 eV on average (at worst 0.75 too low); 5 of H, Li and He in TiO₂, SnO₂ and In₂O₃ by 0.42 eV on average (at worst 1.15 too low); and 10 loosely measured ones, most in nitrides, by 0.43 eV on average (at worst 1.15 too low). HSE06 did about as well. None was of a halogen or in HfO₂, ZrO₂ or Al₂O₃, and a measured barrier can include trapping or be along a harder direction. The search can miss a lower form or path. A second one, with other random starts and twice the effort, moved 3 of 97 barriers by over 0.1 eV. VASP, on the same structures, came within 0.02 eV of 18 r²SCAN barriers of closed-shell defects in hosts with a gap, on average, and 0.11 at worst.", "migration_barrier_eV": {"r2SCAN": 0.85, "HSE06": 0.85}, "r2SCAN_barrier_is_for_travel": "along [0 1 0]", "directions": {"about": "These are r²SCAN's as relaxed, and those by extent count from form A. Directions and planes are in the conventional cell, and stand for their equivalents, which together may span more dimensions than one path does. All but the lowest had a lighter search, and so are upper bounds.", "r2SCAN_barriers_by_extent_of_travel_eV": {"along [0 1 0]": 0.86, "within the (2 0 -1) plane": 1.45, "in all three dimensions": 1.54}}, "path": {"about": "Structures and energies here are r²SCAN's as relaxed, before the final single points, and energies count from form A. A letter stands for all of a form's copies by symmetry, and a hop may be taken either way. Up to five of the lowest forms are listed, with those on the path. Other atoms than those named may lie well off their sites.", "forms": {"A": {"r2SCAN_energy_eV": 0.0, "is": "Be between the sites. Nearest to the guest are 4 O at 1.60 to 1.76 Å."}, "B": {"r2SCAN_energy_eV": 0.24, "is": "Be between the sites. Nearest to the guest are 4 O at 1.56 to 1.75 Å."}, "C": {"r2SCAN_energy_eV": 0.25, "is": "Be between the sites. Nearest to the guest are 4 O at 1.63 to 1.71 Å."}, "D": {"r2SCAN_energy_eV": 0.39, "is": "Be between the sites. Nearest to the guest are 4 O at 1.58 to 1.68 Å."}, "E": {"r2SCAN_energy_eV": 0.47, "is": "Be between the sites. Nearest to the guest are 4 O at 1.58 to 1.71 Å."}}, "hops": [{"hop": 1, "between": ["A", "A"], "largest_moves": "Be by 1.9 Å", "r2SCAN_energies_along_it_eV": [0.0, 0.22, 0.55, 0.86, 0.58, 0.16, 0.0], "is_the_highest": true}], "a_sequence_of_hops_that_repeats": [1], "at_the_highest_saddle": "Nearest to the guest are 3 O at 1.53 to 1.75 Å and 1 O at 2.04 Å."}, "r2SCAN_as_relaxed_by_sites_in_the_supercell_eV": {"90": 0.87, "240": 0.85, "90, for the larger cell's form and saddle": 0.88}, "structures": {"about": "The cells are the host's r²SCAN ones. The atoms are those within 4.5 Å of the guest, in Å from it, as r²SCAN relaxed them. The saddle needn't lie beside the lowest form.", "space_group": "C2/m (12)", "conventional_cell_ang": [[12.255, 0.0, 0.0], [0.0, 3.039, 0.0], [-1.386, 0.0, 5.64]], "supercell_ang": [[13.641, 0.0, -5.64], [-2.772, 9.117, 11.281], [-2.772, -9.117, 11.281]], "lowest_form": ["Be 0.00 0.00 0.00", "O -1.28 0.00 0.96", "O 0.99 1.31 -0.01", "O 0.99 -1.31 -0.01", "O -0.54 0.00 -1.67", "Ga 1.74 0.00 -1.45", "Ga -2.20 0.00 -0.74", "Ga 1.58 1.51 1.77", "Ga 1.58 -1.51 1.77", "O 2.57 0.00 2.03", "Ga -1.71 -1.55 2.33", "Ga -1.71 1.55 2.33", "O 0.17 -1.49 2.98", "O 0.17 1.49 2.98", "O 1.58 1.51 -2.62", "O 1.58 -1.51 -2.62", "O -2.95 1.61 -0.91", "O -2.95 -1.61 -0.91", "O -1.35 -3.03 1.16", "O -1.35 3.03 1.16", "O -0.49 2.98 -1.87", "O -0.49 -2.98 -1.87", "O 3.46 0.00 -0.83", "Ga 1.38 3.05 -1.23", "Ga 1.38 -3.05 -1.23", "Ga -1.85 3.05 -0.60", "Ga -1.85 -3.05 -0.60", "Ga -0.38 -1.54 -3.28", "Ga -0.38 1.54 -3.28", "O -1.88 0.00 3.64", "O -3.60 -1.50 1.94", "O -3.60 1.50 1.94", "O -0.02 0.00 -4.38", "Ga 0.02 0.00 4.41", "O 2.51 3.05 1.97", "O 2.51 -3.05 1.97"], "highest_saddle": ["Be 0.00 0.00 0.00", "O 1.47 0.40 -0.05", "O -0.94 -0.99 0.87", "O -0.18 -0.70 -1.60", "O -0.87 1.65 0.82", "Ga -1.84 -1.14 -0.82", "Ga 1.84 -1.15 -1.42", "Ga -1.59 1.95 -0.86", "Ga -1.42 0.41 2.23", "Ga 2.02 0.42 1.75", "O -0.15 1.98 -2.05", "O -2.64 0.45 -1.09", "O 0.54 0.39 2.87", "O 1.42 -2.61 -0.23", "Ga 1.78 1.99 -1.40", "O 1.90 0.40 -2.71", "Ga -0.02 0.45 -3.39", "Ga 1.88 -2.63 1.55", "O 2.91 -1.14 1.88", "Ga -1.35 -2.66 2.20", "O 1.41 3.45 -0.22", "O -3.29 0.40 1.79", "O 0.52 -2.60 2.82", "O -2.56 -2.73 -1.08", "O 3.69 -1.11 -1.03", "O 2.92 1.98 1.88", "O -1.54 -1.11 3.52", "Ga 1.87 3.45 1.54", "O -1.92 0.41 -3.75", "O 1.85 -2.58 -2.80", "O 3.66 1.92 -1.02", "O -1.54 1.92 3.51", "Ga -1.35 3.46 2.18", "O -0.99 -4.13 1.00", "O -2.52 3.48 -1.04", "Ga 0.38 -1.11 4.27", "O 0.51 3.40 2.82", "Ga -1.46 -4.17 -0.77"]}, "warnings_in_any_run_including_those_set_aside": {"cutoff_below_recommended": "The cutoff of 420 eV is below the recommended 500 eV.", "neb_end_point": "The first end point is at least 0.318 eV higher than another geometry on the same side of the energy maximum, so the barrier from this end point is underestimated.", "lost_moment": "An atom or the cell lost its initial magnetic moment."}, "run_times": ["a first look at one charge, with several r²SCAN relaxations side by side, in our DFT code (91 atoms): 136 s on 16 vCPUs (AMD EPYC).", "a stretch of the search, which is many r²SCAN relaxations and elastic bands, in our DFT code, 4 runs (91 to 241 atoms): 680 to 6,516 s each on 16 vCPUs (AMD EPYC).", "r²SCAN single point, in our DFT code, 2 runs (91 atoms): 19 to 20 s each on 16 vCPUs (AMD EPYC).", "r²SCAN single point, at the higher cutoff and on the finer mesh, in our DFT code, 3 runs (241 atoms): 222 to 330 s each on 16 vCPUs (AMD EPYC).", "relaxations in r²SCAN and then in HSE06, in our DFT code (91 atoms): 64 s on 16 vCPUs (AMD EPYC).", "elastic bands in r²SCAN and then in HSE06, with their ends' relaxations, in our DFT code, 2 runs (91 atoms): 376 to 381 s each on 16 vCPUs (AMD EPYC).", "HSE06 single point, in our DFT code (91 atoms): 52 s on 16 vCPUs (AMD EPYC).", "r²SCAN single points that test a closed shell against spin-polarised states, in our DFT code, 3 runs (91 to 241 atoms): 43 to 245 s each on 16 vCPUs (AMD EPYC)."]}